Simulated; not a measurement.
{"material": "I4/mcm Cr₅B₃(112) on P-3m1 Sb₂Te(0001)", "family": "joints between two conductors", "design": {"substrate": "Sb2Te", "film": "Cr5B3", "fit": 1}, "method": "One abrupt interface between two stoichiometric slabs in vacuum, at 0 K, with the film strained to the substrate. Indices are on the axes of each space group's standard setting. Each crystal was relaxed beforehand in r²SCAN+rVV10 in VASP. The learned potential PET-MAD ranked its faces and endings, and with D3 chose the arrangement, and but for magnetic metals and some other magnets set the film's thinning and inner displacements and each slab's far face, which DFT holds as they are. r²SCAN+rVV10 in our DFT code (PAW, 480 eV, dipole correction) relaxed up to 6 Å on each side of the interface, and the same atoms of each slab alone, for up to three pairs of endings. The values are those of the pair with the highest work of separation less the cost of its two cuts, which is the potential's less what the bare slabs gain in DFT.", "check_against_measurements": {"summary": "The works were compared with published values for 30 pairs. The 6 pairs of solid elements, whose values rest on estimated surface energies, were 0.27 J/m² off (root mean square), but the 24 of a metal on a carbide, nitride or boride, mostly measured as liquid drops and then raised by 28% (the median by which the solid metals' calculated surface energies exceed their liquids' measured surface tensions), were 1.3 J/m² too high on average, and their differences hardly beat predicting none (1.15 against 1.26 J/m²). The work functions of 41 faces, nearly all of elements, were 0.31 eV off, and 0.11 eV too low on average. Works between other compounds, and the distance, are unchecked. About a fifth of the library was added after this comparison: most of its magnets, ordered alloys and semimetals, every crystal of over 24 atoms, and those with Pr, Nd or a noble gas.", "properties": {"work of separation": {"bar": "missed, with an error in a change of 1.18 J/m², against a bar of 0.45 and 1.44 for predicting no change", "least_change_taken_as_resolved": "1.45 J/m²"}, "contact potential": {"bar": "missed, with an error in a change of 0.41 eV, against a bar of 0.30 and 0.82 for predicting no change", "least_change_taken_as_resolved": "0.45 eV"}}}, "warnings": ["Nothing tests how far the two crystals would react in time, or whether this interface could be grown. Other faces, endings or oxygen contents can give very different values."], "caution": "Some of these results are doubtful; see the notes after them.", "substrate": {"formula": "Sb2Te", "space_group": "P-3m1", "lattice_lengths_A": [4.316, 4.316, 17.768], "face": "(0001)", "cells_in_the_ending": 1, "outer_planes_before_relaxing": "Te, Sb at 1.7 Å", "on_the_relaxed_bare_face": "each element's outermost atom lies at a depth of 0.0 Å for Te and 1.7 Å for Sb", "bare_work_function_eV": 4.41}, "film": {"formula": "Cr5B3", "space_group": "I4/mcm", "lattice_lengths_A": [5.404, 5.404, 9.836], "face": "(112)", "cells_in_the_ending": 1, "outer_planes_before_relaxing": "Cr₂B, Cr at 0.4 Å, Cr₂ at 0.8 Å, Cr₃ at 1.3 Å", "on_the_relaxed_bare_face": "each element's outermost atom lies at a depth of 0.0 Å for B and 0.4 Å for Cr", "note": "The lattice lengths are the unstrained crystal's, and the bare levels the strained film's.", "bare_work_function_eV": 4.98}, "fit": "2 cells of Cr₅B₃(112) on 6 of Sb₂Te(0001), with [1-10] along [1-100], in 96.8 Å² and 182 atoms; the film is strained by +3.9% and −2.2% in the plane and +0.0% along its normal", "values": {"work_of_separation_J_per_m2": 2.79, "shortest_distance_across_A": 2.52, "contact_potential_eV": 0.57}, "standard_errors": {"contact_potential_eV": 0.07}, "definitions": {"work_of_separation_J_per_m2": "The energy to part the interface into two relaxed slabs, with the film still strained.", "shortest_distance_across_A": "The shortest distance between an atom of the substrate and one of the film.", "contact_potential_eV": "The film's work function less the substrate's, on the bare faces that join.", "standard_errors": "Rough allowances for tied endings, a field in a slab, charge in r²SCAN's bands or a semimetal's gap on the k-mesh. They aren't statistical, and leave out the method's own error."}, "search": ["the learned potential PET-MAD, with D3's dispersion, relaxed 48 placings of 6 pairs of endings, and has a work of separation of 2.85 J/m² for this one", "Sb₂Te ends, before relaxing and in one cell of its face, in Te, Sb at 1.7 Å", "Cr₅B₃ ends, before relaxing and in one cell of its face, in Cr₂B, Cr at 0.4 Å, Cr₂ at 0.8 Å, Cr₃ at 1.3 Å"], "other_endings": ["in the same DFT with Sb₂Te ending in Sb, Sb at 1.5 Å, which ranks 0.29 J/m² behind: contact potential +0.63 eV and work of separation 2.50 J/m², with a bare work function of 4.35 eV for Sb₂Te and B–Sb nearest across (its joined cell's furthest atom, of Sb, moved 1.77 Å; less sure, for a rearranged joined cell)", "in the same DFT with Sb₂Te ending in Sb, Sb at 1.5 Å and Cr₅B₃ ending in Cr₂, Cr₃ at 0.6 Å, B at 0.8 Å, CrB₄ at 1.5 Å, which ranks 0.60 J/m² behind: contact potential −0.44 eV and work of separation 2.24 J/m², with a bare work function of 4.35 eV for Sb₂Te, a bare work function of 3.90 eV for Cr₅B₃ and Cr–Sb nearest across (its joined cell's furthest atom, of Sb, moved 2.10 Å; less sure, for a rearranged joined cell)"], "bonding": "shortest distance across 2.52 Å (B–Sb, the film's atom first); contacts within 1.17 times their covalent radii and 0.7 Å of both atoms' shortest: B–Sb 2.1 per nm² at 2.52–2.61 Å, Cr–Te 25.8 per nm² at 2.54–3.16 Å, Cr–Sb 4.1 per nm² at 2.69–2.75 Å", "structure": {"cell_A": [[0.0, 7.475, 0.0], [-12.947, 0.0, 0.0], [0.0, 0.0, 43.2]], "symbols": "Sb Sb Sb Sb Te Sb Te Sb Te Sb Sb Sb Sb Te Sb Te Sb Te Sb Sb Sb Sb Te Sb Te Sb Te Sb Sb Sb Sb Te Sb Te Sb Te Sb Sb Sb Sb Te Sb Te Sb Te Sb Sb Sb Sb Te Sb Te Sb Te Cr B B B B Cr B Cr Cr Cr Cr Cr Cr Cr Cr B Cr B B B B Cr B Cr Cr Cr Cr Cr Cr Cr Cr B Cr B B B B Cr B Cr Cr Cr Cr Cr Cr Cr Cr B Cr B B B B Cr B Cr Cr Cr Cr Cr Cr Cr Cr B Cr B B B B Cr B Cr Cr Cr Cr Cr Cr Cr Cr B Cr B B B B Cr B Cr Cr Cr Cr Cr Cr Cr Cr B Cr B B B B Cr B Cr Cr Cr Cr Cr Cr Cr Cr B Cr B B B B Cr B Cr Cr Cr Cr Cr Cr Cr Cr B", "substrate_atoms": 54, "positions_from_the_learned_potential_A": [[-8.63, 0.0, 7.33], [-8.63, 2.5, 8.84], [-6.48, 1.24, 11.14], [-8.63, -0.0, 12.66], [-8.63, 2.49, 15.21], [-6.47, 1.25, 16.9], [-8.69, 0.1, 18.71], [-9.05, 4.0, 21.13], [-7.47, 2.98, 23.46], [-10.78, 3.74, 7.33], [-10.78, 6.24, 8.84], [-8.64, 4.98, 11.14], [-10.79, 3.74, 12.66], [-10.79, 6.23, 15.21], [-8.63, 4.98, 16.9], [-10.79, 3.78, 18.71], [-11.43, 5.09, 22.37], [-7.57, 7.07, 23.45], [-4.31, 0.0, 7.33], [-4.31, 2.5, 8.84], [-2.16, 1.24, 11.14], [-4.32, -0.0, 12.66], [-4.32, 2.49, 15.21], [-2.16, 1.25, 16.9], [-4.27, 7.44, 18.92], [-4.77, 4.98, 22.42], [-1.13, 3.08, 23.45], [-6.47, 3.74, 7.33], [-6.47, 6.24, 8.84], [-4.32, 4.98, 11.14], [-6.47, 3.74, 12.66], [-6.47, 6.23, 15.21], [-4.32, 4.98, 16.9], [-6.39, 3.69, 18.75], [-6.97, 5.93, 20.49], [-4.26, 1.13, 23.39], [-12.94, 0.0, 7.33], [-12.94, 2.5, 8.84], [-10.79, 1.24, 11.14], [0.0, 0.0, 12.66], [0.0, 2.49, 15.21], [-10.79, 1.25, 16.9], [-12.91, 0.03, 18.88], [-12.8, 2.57, 20.44], [-10.73, 1.4, 23.41], [-2.15, 3.74, 7.33], [-2.15, 6.24, 8.84], [-0.0, 4.98, 11.14], [-2.16, 3.74, 12.66], [-2.16, 6.23, 15.21], [0.0, 4.98, 16.9], [-2.16, 3.65, 19.05], [-2.55, 6.01, 20.75], [-1.03, 7.13, 23.44], [-12.1, 1.33, 35.76], [-10.86, 7.03, 35.65], [-10.86, 3.1, 35.65], [-1.09, 0.49, 35.87], [-1.09, 2.16, 35.87], [-3.12, 1.33, 35.62], [-1.63, 5.06, 35.15], [-12.9, 6.37, 35.0], [-12.9, 3.76, 35.0], [-10.47, 5.06, 34.81], [-2.39, 3.22, 34.57], [-2.39, 6.9, 34.57], [-0.76, 1.33, 33.89], [-11.23, 0.06, 33.65], [-11.23, 2.58, 33.65], [-2.94, 1.32, 33.56], [-1.52, 5.06, 33.0], [-0.29, 3.21, 32.88], [-0.3, 6.92, 32.88], [-9.99, 4.18, 32.91], [-9.99, 5.94, 32.91], [-12.02, 5.06, 32.73], [-10.53, 1.32, 32.12], [-2.31, 2.63, 32.02], [-2.31, 0.02, 32.02], [-12.77, 1.32, 31.77], [-11.18, 6.92, 31.35], [-11.18, 3.2, 31.35], [-9.63, 5.06, 30.96], [-0.63, 3.78, 30.76], [-0.64, 6.34, 30.76], [-11.83, 5.06, 30.58], [-10.4, 1.32, 30.01], [-2.69, 6.93, 29.87], [-2.69, 3.19, 29.87], [-12.4, 0.44, 29.87], [-12.4, 2.21, 29.87], [-1.45, 1.33, 29.74], [-12.94, 5.06, 29.15], [-11.19, 6.34, 28.98], [-11.19, 3.78, 28.98], [-2.19, 5.06, 28.78], [-0.64, 3.2, 28.37], [-0.65, 6.93, 28.38], [-12.01, 1.32, 27.97], [-3.04, 0.05, 27.73], [-3.04, 2.61, 27.73], [-1.28, 1.33, 27.61], [-12.77, 5.06, 26.98], [-11.53, 3.22, 26.87], [-11.51, 6.9, 26.86], [-1.85, 4.17, 26.85], [-1.85, 5.96, 26.86], [-10.28, 5.05, 26.67], [-2.35, 1.33, 26.16], [-0.6, 2.62, 26.05], [-0.59, 0.04, 26.06], [-11.06, 1.32, 25.93], [-9.54, 6.96, 25.27], [-9.5, 3.13, 25.25], [-1.47, 5.09, 25.0], [-11.83, 3.79, 24.77], [-11.82, 6.3, 24.78], [-10.11, 5.04, 24.53], [-5.62, 1.33, 35.76], [-4.39, 7.03, 35.65], [-4.39, 3.1, 35.65], [-7.56, 0.49, 35.87], [-7.56, 2.16, 35.87], [-9.6, 1.33, 35.62], [-8.1, 5.06, 35.15], [-6.43, 6.37, 35.0], [-6.43, 3.76, 35.0], [-3.99, 5.06, 34.81], [-8.86, 3.22, 34.57], [-8.86, 6.9, 34.57], [-7.23, 1.33, 33.89], [-4.76, 0.06, 33.65], [-4.76, 2.58, 33.65], [-9.42, 1.32, 33.56], [-7.99, 5.06, 33.0], [-6.77, 3.21, 32.88], [-6.77, 6.92, 32.88], [-3.52, 4.18, 32.91], [-3.52, 5.94, 32.91], [-5.54, 5.06, 32.73], [-4.05, 1.32, 32.12], [-8.79, 2.63, 32.02], [-8.79, 0.02, 32.02], [-6.3, 1.32, 31.77], [-4.71, 6.92, 31.35], [-4.71, 3.2, 31.35], [-3.16, 5.06, 30.96], [-7.11, 3.78, 30.76], [-7.11, 6.34, 30.76], [-5.36, 5.06, 30.58], [-3.92, 1.32, 30.01], [-9.16, 6.93, 29.87], [-9.16, 3.19, 29.87], [-5.92, 0.44, 29.87], [-5.92, 2.21, 29.87], [-7.92, 1.32, 29.74], [-6.47, 5.06, 29.15], [-4.71, 6.34, 28.98], [-4.71, 3.79, 28.98], [-8.66, 5.06, 28.78], [-7.12, 3.2, 28.37], [-7.12, 6.92, 28.37], [-5.54, 1.33, 27.97], [-9.51, 0.03, 27.73], [-9.51, 2.6, 27.73], [-7.76, 1.32, 27.61], [-6.29, 5.06, 26.98], [-5.03, 3.22, 26.85], [-5.05, 6.91, 26.86], [-8.33, 4.16, 26.86], [-8.32, 5.95, 26.85], [-3.8, 5.07, 26.69], [-8.83, 1.31, 26.16], [-7.07, 2.61, 26.08], [-7.07, 0.03, 26.06], [-4.58, 1.33, 25.91], [-3.01, 6.99, 25.25], [-3.08, 3.15, 25.29], [-7.96, 5.04, 25.0], [-5.34, 3.84, 24.78], [-5.34, 6.33, 24.76], [-3.61, 5.09, 24.58]], "relaxed_positions_A": [[-8.63, 0.0, 7.33], [-8.63, 2.5, 8.84], [-6.48, 1.24, 11.14], [-8.63, 0.0, 12.66], [-8.63, 2.49, 15.21], [-6.47, 1.25, 16.9], [-8.69, 0.1, 18.69], [-9.05, 3.91, 21.14], [-7.44, 2.95, 23.52], [-10.78, 3.74, 7.33], [-10.78, 6.24, 8.84], [-8.64, 4.98, 11.14], [-10.79, 3.74, 12.66], [-10.79, 6.23, 15.21], [-8.63, 4.98, 16.9], [-10.78, 3.82, 18.74], [-11.44, 5.03, 22.33], [-7.55, 7.06, 23.48], [-4.31, 0.0, 7.33], [-4.31, 2.5, 8.84], [-2.16, 1.24, 11.14], [-4.32, 0.0, 12.66], [-4.32, 2.49, 15.21], [-2.16, 1.25, 16.9], [-4.29, 7.45, 18.92], [-4.81, 4.97, 22.38], [-1.12, 3.06, 23.49], [-6.47, 3.74, 7.33], [-6.47, 6.24, 8.84], [-4.32, 4.98, 11.14], [-6.47, 3.74, 12.66], [-6.47, 6.23, 15.21], [-4.32, 4.98, 16.9], [-6.37, 3.69, 18.77], [-7.0, 5.88, 20.55], [-4.23, 1.11, 23.41], [-12.94, 0.0, 7.33], [-12.94, 2.5, 8.84], [-10.79, 1.24, 11.14], [0.0, 0.0, 12.66], [0.0, 2.49, 15.21], [-10.79, 1.25, 16.9], [-12.93, 0.06, 18.86], [-12.78, 2.71, 20.51], [-10.72, 1.4, 23.42], [-2.15, 3.74, 7.33], [-2.15, 6.24, 8.84], [-0.0, 4.98, 11.14], [-2.16, 3.74, 12.66], [-2.16, 6.23, 15.21], [0.0, 4.98, 16.9], [-2.19, 3.63, 19.11], [-2.56, 6.02, 20.73], [-1.01, 7.11, 23.49], [-12.07, 1.32, 35.77], [-10.83, 7.02, 35.66], [-10.83, 3.09, 35.66], [-1.06, 0.48, 35.89], [-1.06, 2.15, 35.89], [-3.1, 1.32, 35.63], [-1.6, 5.05, 35.16], [-12.88, 6.36, 35.02], [-12.87, 3.75, 35.02], [-10.44, 5.05, 34.83], [-2.36, 3.21, 34.59], [-2.36, 6.89, 34.59], [-0.73, 1.32, 33.91], [-11.21, 0.05, 33.66], [-11.21, 2.57, 33.67], [-2.92, 1.31, 33.57], [-1.49, 5.05, 33.02], [-0.27, 3.2, 32.89], [-0.27, 6.91, 32.9], [-9.96, 4.17, 32.92], [-9.96, 5.93, 32.92], [-11.99, 5.05, 32.75], [-10.5, 1.31, 32.14], [-2.29, 2.62, 32.03], [-2.29, 0.01, 32.03], [-12.74, 1.31, 31.79], [-11.15, 6.91, 31.37], [-11.15, 3.19, 31.37], [-9.6, 5.05, 30.98], [-0.61, 3.77, 30.77], [-0.61, 6.33, 30.77], [-11.81, 5.05, 30.6], [-10.37, 1.31, 30.03], [-2.66, 6.92, 29.88], [-2.66, 3.18, 29.88], [-12.37, 0.43, 29.88], [-12.37, 2.2, 29.88], [-1.43, 1.31, 29.75], [-12.93, 5.05, 29.17], [-11.18, 6.32, 29.0], [-11.19, 3.78, 29.0], [-2.17, 5.05, 28.78], [-0.63, 3.19, 28.38], [-0.63, 6.92, 28.38], [-11.99, 1.31, 27.99], [-3.03, 0.03, 27.73], [-3.03, 2.6, 27.73], [-1.28, 1.32, 27.6], [-12.76, 5.05, 27.0], [-11.53, 3.2, 26.85], [-11.53, 6.88, 26.85], [-1.85, 4.17, 26.85], [-1.85, 5.94, 26.86], [-10.29, 5.04, 26.71], [-2.35, 1.32, 26.15], [-0.64, 2.62, 26.08], [-0.63, 0.01, 26.09], [-11.03, 1.31, 25.94], [-9.54, 6.96, 25.25], [-9.51, 3.12, 25.26], [-1.48, 5.07, 25.01], [-11.82, 3.8, 24.76], [-11.81, 6.24, 24.76], [-10.1, 5.03, 24.56], [-5.59, 1.32, 35.77], [-4.36, 7.02, 35.66], [-4.36, 3.09, 35.66], [-7.53, 0.48, 35.89], [-7.53, 2.15, 35.89], [-9.57, 1.32, 35.63], [-8.08, 5.05, 35.16], [-6.4, 6.36, 35.02], [-6.4, 3.75, 35.02], [-3.97, 5.05, 34.83], [-8.84, 3.21, 34.59], [-8.83, 6.89, 34.59], [-7.21, 1.32, 33.91], [-4.73, 0.05, 33.66], [-4.73, 2.57, 33.67], [-9.39, 1.31, 33.57], [-7.96, 5.05, 33.02], [-6.74, 3.2, 32.89], [-6.74, 6.91, 32.9], [-3.49, 4.17, 32.92], [-3.49, 5.93, 32.92], [-5.51, 5.05, 32.75], [-4.03, 1.31, 32.14], [-8.76, 2.62, 32.03], [-8.76, 0.01, 32.03], [-6.27, 1.31, 31.79], [-4.68, 6.91, 31.37], [-4.68, 3.19, 31.37], [-3.13, 5.05, 30.98], [-7.08, 3.77, 30.77], [-7.08, 6.33, 30.77], [-5.33, 5.05, 30.6], [-3.9, 1.31, 30.03], [-9.13, 6.92, 29.88], [-9.13, 3.18, 29.88], [-5.9, 0.43, 29.88], [-5.9, 2.2, 29.88], [-7.9, 1.31, 29.75], [-6.46, 5.05, 29.16], [-4.71, 6.32, 29.0], [-4.71, 3.78, 29.0], [-8.65, 5.05, 28.77], [-7.11, 3.18, 28.38], [-7.11, 6.92, 28.38], [-5.52, 1.32, 27.99], [-9.51, 0.02, 27.72], [-9.51, 2.6, 27.73], [-7.76, 1.31, 27.6], [-6.28, 5.06, 27.0], [-5.05, 3.22, 26.85], [-5.05, 6.9, 26.84], [-8.33, 4.16, 26.86], [-8.33, 5.94, 26.85], [-3.81, 5.06, 26.72], [-8.82, 1.31, 26.14], [-7.1, 2.62, 26.11], [-7.11, 0.01, 26.08], [-4.56, 1.32, 25.92], [-3.03, 6.98, 25.27], [-3.08, 3.13, 25.29], [-7.97, 5.04, 25.01], [-5.34, 3.88, 24.78], [-5.33, 6.29, 24.74], [-3.6, 5.07, 24.59]], "largest_force_eV_per_A": 0.047}, "notes_on_the_results": {"warnings": ["Sb₂Te has few states at its Fermi level, which its faces, strain or doping can therefore move, and it's calculated without spin–orbit coupling. On this k-mesh its slab shows a gap of 0.13 eV, within which that level is unsure, and the standard errors allow half of it.", "The joined cell has rearranged, moving an atom of Te in Sb₂Te by 3.7 Å, and another search could end elsewhere.", "The crystals have begun to react or mix, and the values include that. These atoms have lost at least half of their shortest bonds to their own crystal, and are bonded to the other: 1 Sb of Sb₂Te (from Te to B) and 1 Te of Sb₂Te (from Sb to Cr)."]}, "run_times": ["structure search with the learned potential PET-MAD and D3 (182 atoms): 646 s on 16 vCPUs (AMD EPYC).", "r²SCAN+rVV10 relaxation of a slab in our DFT code, 7 runs (54 to 182 atoms): 43 to 1,604 s each on 16 vCPUs (Intel Xeon).", "r²SCAN+rVV10 single point of a slab in our DFT code, 3 runs (182 atoms): 513 to 870 s each on 60 vCPUs (AMD EPYC, Intel Xeon).", "r²SCAN+rVV10 single point of a slab in our DFT code, 4 runs (54 to 128 atoms): 214 to 660 s each on 16 vCPUs (Intel Xeon)."]}